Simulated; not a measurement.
{"guest": "Rh", "face": "Cu(110)", "about": "Rh in place of Cu, from the face inwards. That bears on whether it gathers at the face of a growing film of Cu, or is buried in it.", "method": "Plane-wave PAW DFT in VASP 6.6.1, with its usual datasets at 450 eV. rev-vdW-DF2 made the structures, from the proposals of the learned potential PET-MAD. RPBE, BEEF-vdW and r²SCAN+rVV10 are single points on those, with all lengths scaled to each one's own lattice. The face is an ideal one, in a small cell with no other defect, and energies are electronic unless they say otherwise. The slab is Cu54, 10.1 Å thick with its lowest 18 atoms held, in a cell of 0.55 nm² by 23.7 Å. Its k-mesh is 3×3 for structures and 7×7 for energies, which are extrapolated from a Gaussian smearing of 0.2 eV, and have a dipole correction. The slab's runs have no spin, and each state was tested for a magnet from one start in rev-vdW-DF2. Against rev-vdW-DF2's, lengths are +2.0% in RPBE, +1.6% in BEEF-vdW, -1.0% in r²SCAN+rVV10. The guest is counted from solid Rh, and the atom that it replaces from solid Cu.", "search": "One Cu atom was replaced in each of 4 of its planes. At each site, PET-MAD relaxed 32 starts up to 1.5 Å off the site, and DFT the lowest one or two that stayed within 2.4 Å of it and left the other atoms on theirs. Any structure in which whole planes of the film had slid was set aside, even if lower, since these values are for the unfaulted film. The guest may be lower between the atoms, on top of the face, or where a neighbour has filled the site, none of which is sought here, and nor is any barrier.", "known_errors": ["Our check against measurements, mostly quoted ones, had only lone atoms in pure metals, with no halogen and only two on a lattice site. It added the interstitials' zero-point energies. For the deepest H's energy against the enthalpy of solution in the bulk, in 14 cases (H), rev-vdW-DF2 was off by a mean 0.11 eV (24% of their mean size), and by 21% in the changes between them, which met our mark. The first figure is 42% in RPBE, 52% in BEEF-vdW and 23% in r²SCAN+rVV10. For the face's state against the deepest, beside the enthalpy of segregation, in 15 cases (C, S, Si and H), rev-vdW-DF2 was off by a mean 0.29 eV (23% of their mean size), and by 56% in the changes between them, which missed our mark. The first figure is 25% in RPBE, 25% in BEEF-vdW and 30% in r²SCAN+rVV10. Those on a lattice site were off by 0.70 eV (50%) and 0.75 eV (79%), against measurements that we had marked beforehand as weak.", "In random samples, the differences between a case's states and tops moved by a mean 0.01 eV (1% of their mean size) and at most 0.10 eV, in 174 cases, with two more k-points each way in rev-vdW-DF2. Lone atoms' formation energies then moved by a mean 0.01 eV (1% of their mean size) and at most 0.14 eV, in 171 cases. The Bader charges' grid wasn't tested.", "Our DFT code, a second code with its own datasets, differed on the energies between states and tops by a mean 0.02 eV (1% of their mean size) and at most 0.14 eV, in 122 cases, and in r²SCAN+rVV10 by a mean 0.02 eV (1% of their mean size) and at most 0.15 eV, in 122 cases. It didn't repeat the formation energies.", "On lattice sites, a larger slab moved those differences in rev-vdW-DF2 by a mean 0.11 eV (13% of their mean size) and at most 0.53 eV, in 18 cases, and the formation energies by a mean 0.09 eV (5% of their mean size) and at most 0.59 eV, in 20 cases.", "Between the atoms, a larger slab moved those differences in rev-vdW-DF2 by a mean 0.08 eV (4% of their mean size) and at most 0.37 eV, in 9 cases, and the formation energies by a mean 0.05 eV (4% of their mean size) and at most 0.20 eV, in 9 cases.", "With three times the starts, on the same potential, 1 of 119 states and 1 of 15 tops were new or over 0.05 eV lower."], "sites": [{"site_under_the_outermost_atoms_Å": 0.0, "the_guest_lies": "in the site", "formation_energy_eV": {"rev-vdW-DF2": 0.66, "RPBE": 0.54, "BEEF-vdW": 0.53, "r²SCAN+rVV10": 0.57, "range": "0.13 eV, 23% of their mean size", "signs": "agree"}, "energy_over_that_at_3.7_Å_eV": {"rev-vdW-DF2": 0.71, "RPBE": 0.63, "BEEF-vdW": 0.65, "r²SCAN+rVV10": 0.64, "range": "0.08 eV, 12% of their mean size", "signs": "agree"}, "in_rev-vdW-DF2": {"move_off_the_site_Å": 0.06, "height_over_the_clean_face's_outermost_atoms_Å": 0.06, "nearest_neighbours_Å": {"Cu": [2.53, 2.53, 2.53, 2.54, 2.54, 2.56, 2.57]}, "bader_charge_e": -0.32, "largest_move_of_a_film_atom_Å": 0.04, "it_and_its_neighbours_Å": "Rh 0.00 0.00 0.06; Cu 0.00 0.00 -2.46; Cu -1.28 -1.81 -1.16; Cu 1.28 1.81 -1.17; Cu 2.14 -0.61 -1.16; Cu -2.14 0.61 -1.16; Cu 0.85 -2.42 0.04; Cu -0.85 2.42 0.03"}}, {"site_under_the_outermost_atoms_Å": 1.2, "the_guest_lies": "in the site", "formation_energy_eV": {"rev-vdW-DF2": 0.05, "RPBE": -0.01, "BEEF-vdW": -0.02, "r²SCAN+rVV10": 0.01, "range": "0.07 eV, of values near zero", "signs": "too near zero to tell"}, "energy_over_that_at_3.7_Å_eV": {"rev-vdW-DF2": 0.1, "RPBE": 0.08, "BEEF-vdW": 0.1, "r²SCAN+rVV10": 0.07, "range": "0.03 eV, of values near zero", "signs": "agree"}, "in_rev-vdW-DF2": {"move_off_the_site_Å": 0.04, "height_over_the_clean_face's_outermost_atoms_Å": -1.12, "nearest_neighbours_Å": {"Cu": [2.53, 2.53, 2.53, 2.53, 2.57, 2.57, 2.6, 2.6, 2.6, 2.6, 2.62]}, "bader_charge_e": -0.37, "largest_move_of_a_film_atom_Å": 0.06, "it_and_its_neighbours_Å": "Rh 0.00 0.00 -1.12; Cu -2.17 0.60 0.05; Cu 1.30 1.83 0.05; Cu -1.30 -1.83 0.05; Cu 2.17 -0.61 0.05; Cu -0.86 2.42 -1.12; Cu 0.85 -2.42 -1.12; Cu 1.28 1.81 -2.47; Cu -1.28 -1.81 -2.47; Cu 2.14 -0.61 -2.47; Cu -2.14 0.61 -2.47; Cu 0.00 0.00 -3.74"}}, {"site_under_the_outermost_atoms_Å": 2.5, "the_guest_lies": "in the site", "formation_energy_eV": {"rev-vdW-DF2": 0.15, "RPBE": 0.09, "BEEF-vdW": 0.06, "r²SCAN+rVV10": 0.13, "range": "0.09 eV, 84% of their mean size", "signs": "agree"}, "energy_over_that_at_3.7_Å_eV": {"rev-vdW-DF2": 0.2, "RPBE": 0.17, "BEEF-vdW": 0.18, "r²SCAN+rVV10": 0.2, "range": "0.03 eV, 16% of their mean size", "signs": "agree"}, "in_rev-vdW-DF2": {"move_off_the_site_Å": 0.03, "height_over_the_clean_face's_outermost_atoms_Å": -2.44, "nearest_neighbours_Å": {"Cu": [2.52, 2.58, 2.58, 2.58, 2.58, 2.58, 2.58, 2.58, 2.58, 2.58, 2.59, 2.59]}, "bader_charge_e": -0.36, "largest_move_of_a_film_atom_Å": 0.07, "it_and_its_neighbours_Å": "Rh 0.00 0.00 -2.44; Cu 0.00 0.00 0.07; Cu -0.86 2.43 -2.47; Cu 0.86 -2.43 -2.47; Cu 1.29 1.82 -3.74; Cu -1.29 -1.82 -3.74; Cu 0.00 0.00 -5.02; Cu 1.28 1.81 -1.12; Cu -1.28 -1.81 -1.12; Cu 2.15 -0.61 -3.74; Cu -2.15 0.61 -3.74; Cu -2.14 0.60 -1.13; Cu 2.14 -0.61 -1.13"}}, {"site_under_the_outermost_atoms_Å": 3.7, "the_guest_lies": "in the site", "formation_energy_eV": {"rev-vdW-DF2": -0.05, "RPBE": -0.09, "BEEF-vdW": -0.12, "r²SCAN+rVV10": -0.07, "range": "0.07 eV, of values near zero", "signs": "agree"}, "in_rev-vdW-DF2": {"move_off_the_site_Å": 0.01, "height_over_the_clean_face's_outermost_atoms_Å": -3.73, "nearest_neighbours_Å": {"Cu": [2.57, 2.57, 2.57, 2.57, 2.58, 2.58, 2.58, 2.58, 2.58, 2.58, 2.58, 2.61]}, "bader_charge_e": -0.37, "largest_move_of_a_film_atom_Å": 0.04, "it_and_its_neighbours_Å": "Rh 0.00 0.00 -3.73; Cu 0.86 -2.42 -3.73; Cu -0.86 2.42 -3.73; Cu -1.28 -1.82 -5.02; Cu 1.28 1.82 -5.02; Cu 2.15 -0.61 -5.02; Cu 1.29 1.82 -2.44; Cu -2.15 0.61 -5.02; Cu -1.29 -1.82 -2.44; Cu -2.15 0.61 -2.44; Cu 2.15 -0.61 -2.44; Cu 0.00 0.00 -6.31; Cu 0.00 0.00 -1.12"}}], "run_times": ["rev-vdW-DF2 single points on a crystal at several volumes in VASP, 2 runs (1 atoms): 361 to 406 s each on 16 vCPUs (AMD EPYC).", "RPBE single points on a crystal at several volumes in VASP, 2 runs (1 atoms): 24 to 28 s each on 16 vCPUs (AMD EPYC, Intel Xeon).", "BEEF-vdW single points on a crystal at several volumes in VASP, 2 runs (1 atoms): 242 to 333 s each on 16 vCPUs (AMD EPYC, Intel Xeon).", "r²SCAN+rVV10 single points on a crystal at several volumes in VASP, 2 runs (1 atoms): 81 to 82 s each on 16 vCPUs (AMD EPYC).", "a search with the learned potential PET-MAD, 5 runs (54 atoms): 28 to 49 s each on 16 vCPUs (AMD EPYC, Intel Xeon).", "rev-vdW-DF2 relaxation of a slab in VASP, with the learned potential PET-MAD choosing the steps, 6 runs (54 atoms): 456 to 746 s each on 16 vCPUs (AMD EPYC, Intel Xeon).", "rev-vdW-DF2 single point on a slab in VASP, with Bader's charges by critic2, 5 runs (54 atoms): 861 to 1,208 s each on 16 vCPUs (AMD EPYC, Intel Xeon).", "RPBE, BEEF-vdW and r²SCAN+rVV10 single points on a slab in VASP, 5 runs (54 atoms): 3,520 to 7,057 s each on 16 vCPUs (AMD EPYC, Intel Xeon).", "rev-vdW-DF2 test for spin in VASP, 5 runs (54 atoms): 1,225 to 3,180 s each on 16 vCPUs (AMD EPYC)."]}